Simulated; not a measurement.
{"formula": "C15H15ClCuN3", "space_group": "Cmc2_1", "property": "orbital make-up of the electronic states", "method": {"name": "r²SCAN+rVV10, with Löwdin's projections of the states", "program": "our DFT code", "known_error": "In our tests on 61 crystals, our DFT code and VASP agreed within 0.05 eV on a centre and 1 point on a share nine times in ten, but another choice of orbitals often changes a share by 10 to 60% of itself, and typically moves a centre by 0.1 eV, or by 0.3 for an early metal's d and 0.7 for a metal's p."}, "notes": ["Our DFT code projects the states on free atoms' orbitals, made orthogonal by Löwdin's method, and our own script averages over energy, so counts and shares are approximate.", "A shell's centre is the mean energy of the middle 80% of its filled states, over all its element's atoms, and its marks are the means around their 10% and 90% points. Its count includes its share of the bonds, so a formally empty shell has one too.", "What a shell has below the lowest energy that is counted, as in the 2s bands of N, O and F, is left out, so its count can be short.", "Energies are from the valence-band top, and states are counted down to −12 eV. A shell may have gaps between its marks, so its centre is a mean and needn't be a level. Weight in a distant band can pull a mark far out, and the centre too.", "The shares of the highest filled and the lowest empty state are means over any states that are degenerate with them. Those within 0.3 eV can differ, since a flatter band nearby can outweigh that state.", "The rest of the states lies in shells that aren't named, such as most elements' outer s, or in no orbital, as between the atoms. Most metals' empty p shells aren't projected on, so their neighbours' counts and shares take in part of that weight.", "The remaining notes are on the crystal's structure and ground state.", "r²SCAN binds monovalent Cu in halides too weakly against divalent Cu and the metal, by 0.3 to 0.5 eV for each Cu atom in our tests against measurement. So it makes the real CuCl, CuBr and CuI unstable, and halides with less Cu too stable.", "r²SCAN+rVV10 puts Cu's and Ag's filled d levels too high, so such a compound's gap is typically 0.6 to 1.1 eV too narrow, and can close."], "structure": {"cell": {"a": 13.936, "b": 9.708, "c": 11.438}, "sites": [["N", "4a", 0, 0.2167, 0], ["N", "8b", 0.1207, 0.0283, 0.3598], ["H", "4a", 0, 0.0692, 0.1312], ["H", "4a", 0, 0.2376, 0.2932], ["H", "4a", 0, 0.377, 0.8833], ["H", "4a", 0, 0.4384, 0.5374], ["H", "4a", 0, 0.4915, 0.2451], ["H", "8b", 0.0937, 0.1292, 0.5164], ["H", "8b", 0.1597, 0.0594, 0.7031], ["H", "8b", 0.1466, 0.2548, 0.839], ["H", "8b", 0.1883, 0.4241, 0.684], ["H", "8b", 0.2418, 0.2701, 0.5107], ["Cu", "4a", 0, 0.0777, 0.8726], ["C", "4a", 0, 0.1791, 0.1133], ["C", "4a", 0, 0.2741, 0.2039], ["C", "4a", 0, 0.3523, 0.9757], ["C", "4a", 0, 0.4136, 0.1775], ["C", "4a", 0, 0.4534, 0.0608], ["C", "8b", 0.144, 0.1192, 0.4442], ["C", "8b", 0.1811, 0.0151, 0.2688], ["C", "8b", 0.2116, 0.3154, 0.8458], ["C", "8b", 0.2266, 0.1985, 0.4403], ["C", "8b", 0.235, 0.4093, 0.7587], ["Cl", "4a", 0, 0.2139, 0.6948]], "relaxed_in": "r²SCAN+rVV10", "starting_structure": "a measured one from the Crystallography Open Database"}, "values": {"filled_shells": {"N 2p": {"electrons_per_atom": 3.2, "centre_eV": -5.37, "lower_mark_eV": -8.4, "upper_mark_eV": -2.8}, "H 1s": {"electrons_per_atom": 0.6, "centre_eV": -6.74, "lower_mark_eV": -9.3, "upper_mark_eV": -4.4}, "Cu 3d": {"electrons_per_atom": 9.7, "centre_eV": -0.6, "lower_mark_eV": -3.1, "upper_mark_eV": 0.0}, "C 2p": {"electrons_per_atom": 2.5, "centre_eV": -5.69, "lower_mark_eV": -8.8, "upper_mark_eV": -2.7}, "Cl 3p": {"electrons_per_atom": 5.7, "centre_eV": -2.44, "lower_mark_eV": -3.2, "upper_mark_eV": -1.3}}, "shares_within_0.3_eV_of_the_valence_band_top_percent": {"Cu 3d": 74, "N 2p": 8, "Cl 3p": 6, "C 2p": 6, "H 1s": 1, "the rest": 5}, "shares_within_0.3_eV_of_the_conduction_band_bottom_percent": {"C 2p": 66, "N 2p": 25, "Cu 3d": 3, "the rest": 5}, "shares_of_the_highest_filled_state_percent": {"Cu 3d": 73, "N 2p": 8, "Cl 3p": 8, "C 2p": 5, "H 1s": 1, "the rest": 5}, "shares_of_the_lowest_empty_state_percent": {"C 2p": 68, "N 2p": 27, "the rest": 5}}, "ground_state": {"method": "r²SCAN+rVV10", "program": "our DFT code", "energy_above_hull_meV_per_atom": 208, "magnetic_order": "none"}, "notes_on_the_results": {"notes": ["The remaining notes are on the crystal's structure and ground state.", "Its volume ends 6% smaller than in the measured structure from which it began. The calculation leaves out thermal and zero-point expansion."]}, "run_times": {"this_property": ["Our DFT code, r²SCAN+rVV10 single point with density of states (70 atoms, 48 k-points, 245-point k-mesh for the density of states): 2.1 min on 16 vCPUs (AMD EPYC)."]}}